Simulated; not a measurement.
{"formula": "MnFe(BO3)2", "space_group": "P-1", "property": "Bader charges", "method": {"name": "r²SCAN+U (U = 1.7 eV on Mn and 2.5 eV on Fe), with Bader's analysis of the density", "program": "our DFT code", "known_error": "In our tests on over 100 crystals, our DFT code's and VASP's mean charges of an element differed by 0.01 e in the median, and by about 0.3 e at most, in perchlorates, where our DFT code's match a calculation with all the electrons."}, "notes": ["Sites are numbered by element in the order of the structure's list, and are given only where an element's atoms differ by 0.05 e or more.", "A Bader charge is not an oxidation state: in a salt it's usually smaller, and in an alloy it also counts how the atoms share the space.", "Our own script averages the atoms' charges, and gives any maximum of the density on a bond between two like atoms of a non-metal or metalloid to those atoms.", "The remaining notes are on the crystal's structure and ground state.", "In our tests on oxides, the gap in r²SCAN with a U missed measured ones by 0.5 eV on average, and was about as often too wide as too narrow.", "r²SCAN+U can choose the wrong magnetic order, or give one to a crystal that really has none.", "With a U, an order of the d orbitals can distort a crystal far more than it really does."], "values": {"mean_charges_e": {"Mn": 1.92, "Fe": 2.0, "B": 2.42, "O": -1.46}, "charges_of_unlike_sites_e": {"O1": -1.45, "O2": -1.44, "O3": -1.49}, "mean_basin_volumes_Å3": {"Mn": 7.8, "Fe": 7.6, "B": 1.4, "O": 12.0}}, "structure": {"cell": {"a": 4.577, "b": 4.613, "c": 5.45, "alpha": 89.64, "beta": 66.17, "gamma": 61.84}, "sites": [["Mn", "1a", 0, 0, 0], ["Fe", "1g", 0, 0.5, 0.5], ["B", "2i", 0.488, 0.7596, 0.2478], ["O", "2i", 0.1981, 0.0521, 0.2423], ["O", "2i", 0.2102, 0.236, 0.7552], ["O", "2i", 0.4762, 0.471, 0.2603]], "relaxed_in": "r²SCAN+U (U = 1.7 eV on Mn and 2.5 eV on Fe)", "starting_structure": "a calculated one from the Open Quantum Materials Database"}, "ground_state": {"method": "r²SCAN+U", "program": "our DFT code", "energy_above_hull_meV_per_atom": 10, "magnetic_order": "ferrimagnetic"}, "notes_on_the_results": {"notes": ["The remaining notes are on the crystal's structure and ground state.", "The crystal's relaxation began in space group R-3 with 10 atoms in the primitive cell, and didn't keep that symmetry."]}, "run_times": {"this_property": ["Our DFT code, r²SCAN+U single point with Bader charges (10 atoms, 432 k-points, spin-polarised): 28 s on 16 vCPUs (AMD EPYC)."]}}